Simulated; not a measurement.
{"formula": "SrGaAs", "space_group": "Pnma", "property": "relaxed structure and formation energy", "method": {"name": "r²SCAN+rVV10", "program": "dft", "known_error": "On compounds with a large volume per atom in our tests, it missed measured formation enthalpies by 0.06 eV per atom and volumes by 1.7% on average. Its competing phases and elements may have used any of our builds. Put on one zero, their energies agreed within 0.13 meV per atom in nine of ten, but about one magnetic run in fifty ended in another state."}, "notes": ["A learned potential took the relaxation's first steps, and DFT finished it. No distortion of lower symmetry was looked for, except any that an order of spins or orbitals brings, so the crystal may be unstable against one.", "The hull is built from a list of measured and predicted phases of these elements, in the same method. Most of those were relaxed by a learned potential and then loosely by DFT, which in a few left the potential's cell as it was.", "Our list of phases has no other structure of this formula, so none was compared."], "caution": "Some of these results are doubtful; see the notes after them.", "values": {"formation_energy_eV_per_atom": -0.965, "energy_above_hull_meV_per_atom": 19, "cohesive_energy_eV_per_atom": 3.64, "band_gap_eV": 0.0, "states_at_fermi_level_per_eV_per_atom": 0.05, "unenhanced_sommerfeld_coefficient_mJ_per_K2_per_mol_of_atoms": 0.11, "density_g_per_cm3": 5.02, "volume_Å3_per_atom": 25.61, "magnetic_order": "none", "dimensions_of_bonding": 3, "is_polar": false, "nearest_neighbours_Å": {"Ga–As": 2.55, "Sr–As": 3.06}, "neighbours": {"Sr": "5 As (1 at 3.06, 2 at 3.13 and 2 at 3.18 Å) [distorted SrAs₅ square pyramid]", "Ga": "2 As at 2.55 and 2.65 Å and 2 Ga at 2.64 Å", "As": "2 Ga at 2.55 and 2.65 Å (141° apart) and 5 Sr (1 at 3.06, 2 at 3.13 and 2 at 3.18 Å)"}, "shortest_distances_of_other_pairs_Å": {"Sr–Ga": 3.42}, "lowest_mixture_of_other_formulas": [{"formula": "Sr3GaAs3", "space_group": "Pnma", "share_of_atoms": 0.583, "formation_energy_eV_per_atom": -1.228, "structure_is_from": "the Materials Project"}, {"formula": "SrGa4", "space_group": "I4/mmm", "share_of_atoms": 0.208, "formation_energy_eV_per_atom": -0.492, "structure_is_from": "the Materials Project"}, {"formula": "SrGa2As2", "space_group": "P2/m", "share_of_atoms": 0.208, "formation_energy_eV_per_atom": -0.79, "structure_is_from": "the Materials Project"}], "energy_above_that_mixture_meV_per_atom": 19}, "structure": {"cell": {"a": 7.474, "b": 4.648, "c": 8.845}, "sites": [["Sr", "4c", 0.1279, 0.25, 0.1651], ["Ga", "4c", 0.4917, 0.25, 0.9299], ["As", "4c", 0.1611, 0.25, 0.8203]], "relaxed_in": "r²SCAN+rVV10", "before_relaxation": {"source": "a calculated one from the Alexandria database", "space_group": "Pnma", "cell": {"a": 7.603, "b": 4.695, "c": 9.023}, "sites": [["Sr", "4c", 0.1277, 0.25, 0.1636], ["Ga", "4c", 0.4901, 0.25, 0.9288], ["As", "4c", 0.1612, 0.25, 0.8197]]}}, "notes_on_the_results": {"notes": ["The states at the Fermi level are averaged over about 0.1 eV. Its bands overlap so little that this average may be what gives it most of them, so they and the Sommerfeld coefficient are only rough.", "Through its 5 As, Sr shares edges with 6 Sr, and corners with 8 Sr (Sr–As–Sr 119 to 155°). That count leaves out Ga.", "The formation energy is relative to fcc Sr (ferromagnetic in r²SCAN+rVV10, unlike the real metal; the moments lower that metal by about 8 meV per Sr atom), α-Ga and grey As.", "The relaxed crystal is itself among the listed phases, one from Alexandria.", "No moments survive from a start with parallel spins.", "It has no gap, as the valence and conduction bands overlap, by at least 0.16 eV.", "Its bands, in r²SCAN+rVV10, touch or overlap only slightly, and that functional can close a real gap."]}, "run_times": {"relaxation_and_ground_state": ["The learned potential PET-MAD, first guess at the structure, which DFT may not use (12 atoms): 15 s on 4 vCPUs (AMD EPYC).", "r²SCAN+rVV10 single point, 2 runs (12 atoms): 15 s (108 k-points, light settings) and 20 s (45 k-points, spin-polarised) on 4 vCPUs (AMD EPYC).", "r²SCAN+rVV10 single point, 2 runs (12 atoms): 9 s (108 k-points, spin-polarised, light settings) and 13 s (280 k-points) on 16 vCPUs (AMD EPYC).", "r²SCAN+rVV10 relaxation (12 atoms, 144 k-points, 6 steps): 17 s on 16 vCPUs (AMD EPYC).", "r²SCAN+rVV10 single point with band energies, 4 runs (12 atoms, 144 k-points): from 9 s (bands at 20 k-points) to 31 s (bands at 457 k-points) on 16 vCPUs (AMD EPYC), summing to 71 s.", "Together these used 33 vCPU-minutes."]}}